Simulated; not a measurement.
{"formula": "Rb2Pt3USe6", "space_group": "Fmmm", "property": "effective masses", "method": {"name": "r²SCAN+rVV10 without spin–orbit coupling or phonons, as the bare bands' conductivity masses, averaged over each edge's carriers at 300 K", "program": "The DFT code and BoltzTraP2 26.3.1", "known_error": "We have no test on magnets or on f bands, whose masses depend strongly on the functional."}, "notes": ["A carrier's mass is the harmonic mean over directions.", "The distance to the next band is the least at one k-point, among the states within 0.1 eV of the edge.", "A density-of-states mass is that of one band with both spins which would hold as many carriers.", "The moments are held in their order, which a real crystal may have lost at 300 K. Another order, even of nearly the same energy, can halve or double a heavy mass.", "In reality an actinide's 5f bands are much changed by spin–orbit coupling and by correlation, which are left out, so the figures for any edge that is made of them are only a rough guide.", "Coordinates of k are in the reciprocal axes of the conventional cell.", "The remaining notes are on the crystal's structure and ground state.", "A partly filled 5f shell has several states in r²SCAN, and a calculation can end in one that is up to 0.1 eV per atom above the lowest, with another gap and another ranking of the magnetic orders.", "The ground state's moments on uranium are the spins alone, without the orbital moments that spin–orbit coupling brings. The real moments on uranium, and their order, may be quite different, or they may vanish.", "r²SCAN puts the filled 5f levels of uranium too high and the empty ones too low, so the real gap may be much wider than r²SCAN's.", "r²SCAN+rVV10 can choose the wrong magnetic order, or give one to a crystal that really has none."], "caution": "Some of these results are doubtful; see the notes after them.", "structure": {"cell": {"a": 10.053, "b": 14.818, "c": 17.523}, "sites": [["Rb", "8f", 0.25, 0.25, 0.25], ["Rb", "8h", 0, 0.1755, 0], ["Pt", "8g", 0.3332, 0, 0], ["Pt", "16n", 0.1667, 0, 0.1617], ["U", "8i", 0, 0, 0.3318], ["Se", "16m", 0, 0.1146, 0.1988], ["Se", "32p", 0.1913, 0.1159, 0.4003]], "relaxed_in": "r²SCAN+rVV10", "starting_structure": "a measured one from the Crystallography Open Database"}, "values": {"electron_mass_mₑ": 2.0, "electron_masses_by_direction_mₑ": {"along a": 1.1, "along c": 1.6, "along b": 46}, "electron_density_of_states_mass_mₑ": 2.7, "effective_density_of_conduction_states_at_300_K_per_cm3": 1.1e+20, "conduction_bottom_at": "near k = (0.34, 0.03, 1)", "distance_to_the_next_conduction_band_of_its_spin_eV": 0.04, "distance_to_the_conduction_bottom_of_the_other_spin_eV": 0.49, "hole_mass_mₑ": 2.8, "hole_masses_by_direction_mₑ": {"along b": 1.9, "along c": 3.0, "along a": 4.4}, "hole_density_of_states_mass_mₑ": 1.6, "effective_density_of_valence_states_at_300_K_per_cm3": 5.1e+19, "valence_top_at": "Γ", "distance_to_the_next_valence_band_of_its_spin_eV": 0.15, "distance_to_the_valence_top_of_the_other_spin_eV": 0.42}, "ground_state": {"method": "r²SCAN+rVV10", "program": "dft", "energy_above_hull_meV_per_atom": 0, "magnetic_order": "ferromagnetic", "kind_of_order_is_decided_in_this_method": false}, "notes_on_the_results": {"notes": ["HSE06 puts the conduction bottom at zone-boundary point k = (0, 1, 1), so the electrons' masses may differ from these.", "HSE06 puts the valence top near k = (0.34, 0.03, 1), so the holes' masses may differ from these.", "The gap of these bands, 0.39 eV, is well under HSE06's, 1.76, so their edges may be other states than the real ones, or have other shapes.", "The remaining notes are on the crystal's structure and ground state.", "The magnetic order is undecided, since the lowest states are too close to rank with confidence.", "The gap depends on the order: in r²SCAN+rVV10 and on the same k-points, another state, with opposed spins and no net moment, has a gap that is 0.22 eV wider.", "The ground state's band edges weren't searched for again with spin–orbit coupling, so its gap with that may be too wide."]}, "run_times": {"this_property": ["r²SCAN+rVV10 single point with band energies, 6 runs (24 atoms, 72 k-points, spin-polarised): from 46 s (bands at 1 k-point) to 6.0 min (bands at 320 k-points) on 16 vCPUs (AMD EPYC), summing to 18 min.", "BoltzTraP2, band interpolation and Boltzmann transport (24 atoms, 11 bands, 331 irreducible k-points): 4 s on 4 vCPUs (Intel Xeon).", "Together these used 4.7 vCPU-hours."]}}